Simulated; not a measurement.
{"title": "Selective deposition: binding and first reactions of AlMe₃ [trimethylaluminium] on amorphous Al₂O₃ with 7.2 OH per nm²", "notation": "A star marks what is bound to the surface. Me is methyl.", "series": [{"series": "Selective deposition: AlMe₃ [trimethylaluminium] on each surface", "what_changes": "the surface"}, {"series": "Selective deposition: each precursor on amorphous Al₂O₃ with 7.2 OH per nm²", "what_changes": "the precursor"}], "method": {"slab": "The slab was cut from a glass that the learned potential PET-MAD-S 1.6 quenched from the melt, and that r²SCAN+rVV10 relaxed to zero stress. Its lower part is held, and carries three split water molecules. That potential placed the water, and annealed the slab, and r²SCAN+rVV10 then chose among several forms. For this record DFT relaxed all but the 52 held atoms of the slab's 111 (Al₃₆H₁₄O₆₁), in a periodic cell of 10.36 by 10.70 Å at 90° (1.11 nm²) that is 32.5 Å high.", "dft": "Plane-wave PAW DFT, with a cutoff of 540 eV (around which the plane waves fade out), the Γ point alone, Gaussian smearing of 0.01 eV and a dipole correction. Each gas is one molecule in a box, at the same cutoff. Structures were converged on r²SCAN+rVV10's own forces, to 0.03 eV/Å unless a doubt says otherwise, by our optimiser, in which a learned potential only chooses the next point. Each energy is then a single point with a search for lower electronic states, magnetic ones included. The values in HSE06-D3(BJ), optB88-vdW, rev-vdW-DF2 and ωB97M-V are such single points on r²SCAN+rVV10's structures, and not those methods' own minima or saddles.", "search_for_poses": "Poses of the whole molecule were proposed by the learned potential PET-MAD-S 1.6.0 and another learned potential, from 240 starts and by brief heating. DFT relaxed 7 of the lowest. The bound state is the lowest that stayed whole, of those and of the reactions' own starts, and a lower one may exist.", "search_for_reactions": "The sorts of reaction were chosen by rule, from the molecule's groups and the face's sites. Each was searched with the potential PET-MAD (PET-MAD-S 1.6, learned from r²SCAN without spin), with D3(BJ) added, from many docked starts at a few sites of each kind and from the lowest poses, by climbing from half-made bonds and by driving them. A second search with a learned potential proposed further paths. DFT followed the likeliest paths of the likeliest sorts, going by their tops and by how firmly their products are held. A product is its own path's, and a lower one may lie at another site. A saddle has a negative curvature in DFT, and was followed down on both sides. No barrier was searched for between the gas, the bound state and a path's own start, unless its outcome or doubts say so. A lower path, or another reaction altogether, may exist.", "warnings": "The optimiser's points go through the program's interface for dynamics, which can warn of a trajectory's energy whenever the search jumps to an unrelated structure. A real change of electronic state at a given structure shows against its single point, and is then listed as a doubt.", "states": "All of these are r²SCAN+rVV10's, unless a key names another method. An atom's number is its place in the cell, and a bonded neighbour is any atom within about 1.3 times the sum of the covalent radii, which at a saddle can be a mere contact. Energies count from the surface before the step, with any arriving gas far away. An imaginary wavenumber is from DFT's curvature along a direction that the optimiser's model gave, so its size is a lower limit. A slab's gap and edges are those of the whole thin slab at its k-points, surface states and underside included, so they aren't the material's own. Where a molecule has no bound empty level, its LUMO is a state of its box. The dipole is the whole cell's, and is positive where its positive end is on top. Lists of vibrations hold the other atoms still, and so can give a smaller imaginary one. Positions are those of the molecule and the atoms that hold it, with the vacuum along +z."}, "known_errors": ["This method's transition states missed our check against measurements: r²SCAN+rVV10 put 18 of 19, mostly of small molecules on silicon and metals, lower against the gas than experiments do, and was off by 0.38 eV on average (76% of their mean size, or 3.7 decades in a rate at 250 °C), and rev-vdW-DF2 by 0.30 eV (59%). A second check judged r²SCAN+rVV10's mean errors by pass marks that we fixed beforehand. Its measurements are mostly of small molecules, and its desorptions mostly of weakly bound ones, near 200 K. The 55 free-energy barriers to desorption from metals were 22% off, mostly too high, which passes, but is no better than guessing one value for all (rev-vdW-DF2 was 30% off, mostly too low, and misses). Without Au and Ag r²SCAN+rVV10's error is 32%, which would miss. The 31 on bare oxides and graphite were 18% off, which passes (rev-vdW-DF2 was 29% off, and misses). The 20 prefactors of desorption were 1.5 decades off, mostly too high, which only just passes, but is no better than guessing one value for all. The 16 free-energy barriers to a first reaction on metals were 26% off, mostly too low, which misses (rev-vdW-DF2 was 26% off, mostly too low, and misses). The 14 free-energy barriers to a layer's decomposition on metals were 51% off, mostly too high, which misses, and is no better than guessing one value for all (rev-vdW-DF2 was 50% off, and misses). The worst was four times too high, in a perfect layer that left its fragments no free site, and 3 more layers gave no value. The 10 chances that a precursor reacts at a collision were 4.2 decades off, too high in 8, which misses, and is no better than guessing one value for all (rev-vdW-DF2 was 4.0 decades off, too high in 8, and misses). About half of those references are our estimates from the dose that saturates a face, whereas the calculation is for its best site. The 12 chances that H₂ or CH₄ reacts at a collision with a metal were 1.6 decades off, too high in 12, which passes (rev-vdW-DF2 was 1.0 decades off, too high in 10, and passes). The 43 full layers' densities were 27% off, which misses. On metals the outcome was right for 42 of 43 molecules that react on heating, and 18 of 27 that leave whole, which misses. Another 5 of its slowest cases hadn't ended. No rate was checked for a precursor of Mo, Ru or Hf, on a native oxide, or for any precursor on a layer.", "In r²SCAN+rVV10, 39 bound states moved by 0.02 eV on average (1% of the binding), and by 0.2 eV at most. The tops of 34 fastest reactions moved by 0.11 eV (11% of the barrier): four were lower by 0.1 to 0.5 eV, and three were higher, the worst by 0.8 and 1.2 eV. Once a slower reaction's top fell by 0.5 eV, which made it the fastest. Both searches share their potentials and their rules for sites, so they can miss the same path.", "Outside the rates, energies are electronic ones, extrapolated to no smearing, with no zero-point, thermal or entropy terms and no spin–orbit coupling. They hold for this slab and coverage, and the slab's size wasn't varied for this case.", "The face is one ideal slab, without steps, defects or impurities other than any that its description names, and it carries one such molecule in each cell.", "These are calculated steps on ideal slabs, and no forecast of whether or where a film grows, even where the methods agree. A rule that we built on such steps called 22 of 50 published cases of selective deposition rightly (44%), where always saying “no selectivity” gets 25.", "The Al₂O₃ slab isn't in its lowest form. The values here count from the slab as it was prepared, unless they say otherwise."], "doubts": ["This is one patch of 1.1 nm² of one glass, whose sites differ from each other and from other patches'.", "Some of these results are doubtful; see the notes after them."], "binding": {"value": {"quantity": "adsorption energy, which is negative where it binds. With its sign turned it's the barrier to desorption, if none lies in the way of adsorption", "eV": {"r²SCAN+rVV10": -1.9, "HSE06-D3(BJ)": -1.93, "optB88-vdW": -1.78, "rev-vdW-DF2": -1.61, "ωB97M-V": -1.89}, "agreement": "The slab's 5 methods with dispersion agree on the sign, and span 0.32 eV, or 17% of r²SCAN+rVV10's value."}, "relaxed_poses_above_the_lowest_in_r²SCAN+rVV10_eV": "0.00 (it reacted), 0.05, 0.05, 0.08, 0.10, 0.16, 0.17 (it reacted). These are the relaxations' own energies, before any search for a lower magnetic state.", "held_by": "1 bond between its Al and the face's O", "shortest_distances_Å": {"its Al to the face's O": 1.9}, "states": {"the surface alone": {"bonded_neighbours_Å": {"O106": "H107 0.96, Al75 1.71", "H107": "O106 0.96"}, "bader_charges_e": {"O106": -1.44, "H107": 0.57}, "gap_eV": {"r²SCAN+rVV10": 4.59, "HSE06-D3(BJ)": 5.68}, "band_edges_from_the_vacuum_eV": {"r²SCAN+rVV10": {"highest_filled": -6.72, "lowest_empty": -2.14}, "HSE06-D3(BJ)": {"highest_filled": -7.6, "lowest_empty": -1.92}}, "dipole_e_Å": -0.24}, "the free molecule": {"bonded_neighbours_Å": {"Al112": "C113 1.95, C117 1.95, C121 1.95"}, "bader_charges_e": {"Al112": 2.35}, "homo_lumo_gap_eV": {"r²SCAN+rVV10": 5.74, "HSE06-D3(BJ)": 6.4}}, "the bound molecule": {"bonded_neighbours_Å": {"O106": "H107 0.96, Al75 1.80, Al112 1.90", "H107": "O106 0.96", "Al112": "O106 1.90, C113 1.97, C121 1.99, C117 1.99"}, "bader_charges_e": {"O106": -1.49, "H107": 0.61, "Al112": 2.43, "sum over the atoms from the gas": 0.04}, "gap_eV": {"r²SCAN+rVV10": 3.33, "HSE06-D3(BJ)": 4.14}, "dipole_e_Å": -0.66}}, "vibrations": {"method": "r²SCAN+rVV10, harmonic, with imaginary wavenumbers written as negative", "moving_atoms": "C3H11AlO3", "zero_point_energy_less_the_reactants_eV": 0.12, "wavenumbers_per_cm": [3808, 3078, 3064, 3063, 3049, 3047, 3042, 2982, 2971, 2963, 2883, 1469, 1457, 1455, 1452, 1447, 1445, 1324, 1211, 1176, 1152, 994, 877, 755, 730, 725, 714, 656, 633, 626, 621, 601, 578, 549, 528, 485, 456, 404, 399, 366, 261, 260, 249, 223, 195, 172, 168, 136, 125, 112, 102, 67, 56, 43]}, "positions_Å": "Al75 -1.19 2.50 15.69; O106 -0.27 2.70 17.23; H107 -0.27 3.62 17.50; Al112 0.97 1.73 18.28; C113 1.48 3.12 19.59; H114 2.26 2.77 20.27; H115 0.65 3.44 20.22; H116 1.89 4.02 19.11; C117 2.40 1.20 16.99; H118 3.09 2.01 16.73; H119 1.94 0.81 16.08; H120 2.97 0.37 17.43; C121 0.00 0.14 18.96; H122 0.30 -0.11 19.99; H123 -1.08 0.27 18.99; H124 0.25 -0.76 18.37"}, "reactions": [{"sort": "exchange of its Me with the face's O–H", "equation": "O–H* + AlMe₃ → O–AlMe₂* + CH₄", "reacting_bonds": {"where_the_path's_search_began": "at an OH bonded to two Al, with that group's own hydrogen", "bonds_to_form": ["H111–C121", "Al112–O85"], "bonds_to_break": ["O85–H111", "Al112–C121"]}, "outcome": "One saddle was found on the path.", "doubts": ["Some of these results are doubtful; see the notes after them."], "values": [{"quantity": "barrier, from the bound molecule to the highest saddle", "eV": {"r²SCAN+rVV10": 0.37, "HSE06-D3(BJ)": 0.49, "optB88-vdW": 0.31, "rev-vdW-DF2": 0.29, "ωB97M-V": 0.56}, "agreement": "The slab's 5 methods with dispersion span 0.27 eV, or 73% of r²SCAN+rVV10's value."}, {"quantity": "energy of the highest saddle, from the reactants apart", "eV": {"r²SCAN+rVV10": -1.53, "HSE06-D3(BJ)": -1.45, "optB88-vdW": -1.48, "rev-vdW-DF2": -1.31, "ωB97M-V": -1.33}, "agreement": "The slab's 5 methods with dispersion agree on the sign, and span 0.22 eV, or 14% of r²SCAN+rVV10's value."}, {"quantity": "reaction energy with all the products on the surface, from the reactants apart", "eV": {"r²SCAN+rVV10": -3.58, "HSE06-D3(BJ)": -3.57, "optB88-vdW": -3.58, "rev-vdW-DF2": -3.29, "ωB97M-V": -3.57}, "agreement": "The slab's 5 methods with dispersion agree on the sign, and span 0.29 eV, or 8% of r²SCAN+rVV10's value."}, {"quantity": "reaction energy with the by-product in the gas, from the reactants apart", "eV": {"r²SCAN+rVV10": -3.37, "HSE06-D3(BJ)": -3.34, "optB88-vdW": -3.31, "rev-vdW-DF2": -3.1, "ωB97M-V": -3.35}, "agreement": "The slab's 5 methods with dispersion agree on the sign, and span 0.27 eV, or 8% of r²SCAN+rVV10's value."}, {"quantity": "desorption energy of the by-product, which includes the surface's relaxation afterwards, with no barrier searched for", "eV": {"r²SCAN+rVV10": 0.2, "HSE06-D3(BJ)": 0.23, "optB88-vdW": 0.27, "rev-vdW-DF2": 0.19, "ωB97M-V": 0.22}, "agreement": "The slab's 5 methods with dispersion agree on the sign, and span 0.08 eV, or 40% of r²SCAN+rVV10's value."}], "states": [{"state": "the path's start", "is": "a minimum", "energy_eV": -1.87, "lengths_Å": {"H111–C121": 2.04, "Al112–O85": 3.35, "O85–H111": 0.98, "Al112–C121": 2.01}, "bonded_neighbours_Å": {"O85": "H111 0.98, Al73 1.91, Al83 1.93", "H111": "O85 0.98", "Al112": "O109 1.89, C113 1.97, C117 1.99, C121 2.01", "C121": "H124 1.10, H122 1.10, H123 1.10, Al112 2.01"}, "bader_charges_e": {"O85": -1.5, "H111": 0.6, "Al112": 2.43, "C121": -0.71, "sum over the atoms from the gas": 0.06}, "gap_eV": {"r²SCAN+rVV10": 3.5, "HSE06-D3(BJ)": 4.32}, "dipole_e_Å": -0.65, "other_bonds_since_the_reactants": "O109–Al112 formed"}, {"state": "the saddle", "is": "a saddle", "energy_eV": -1.53, "lengths_Å": {"H111–C121": 1.4, "Al112–O85": 3.12, "O85–H111": 1.27, "Al112–C121": 2.11}, "angles_deg": {"O85–H111–C121": 161, "Al112–C121–H111": 73, "H111–O85–Al112": 33, "C121–Al112–O85": 56}, "imaginary_wavenumber_per_cm": 1044, "bonded_neighbours_Å": {"O85": "Al83 1.79, Al73 1.83", "H111": "C121 1.40", "Al112": "O109 1.82, C113 1.95, C117 1.96, C121 2.11", "C121": "H124 1.09, H123 1.09, H122 1.10, H111 1.40, Al112 2.11"}, "bader_charges_e": {"O85": -1.57, "H111": 0.46, "Al112": 2.44, "C121": -0.64}, "gap_eV": {"r²SCAN+rVV10": 4.43, "HSE06-D3(BJ)": 5.28}, "dipole_e_Å": -0.16, "other_bonds_since_the_reactants": "O109–Al112 formed, and O74–Al83 parted"}, {"state": "the path's end", "is": "a minimum", "energy_eV": -3.58, "lengths_Å": {"H111–C121": 1.09, "Al112–O85": 1.84, "O85–H111": 4.19, "Al112–C121": 4.31}, "bonded_neighbours_Å": {"O85": "Al83 1.80, Al112 1.84, Al73 1.87", "H111": "C121 1.09", "Al112": "O109 1.82, O85 1.84, C113 1.96, C117 1.96", "C121": "H122 1.09, H124 1.09, H111 1.09, H123 1.09"}, "bader_charges_e": {"O85": -1.73, "H111": 0.01, "Al112": 2.46, "C121": 0.0}, "gap_eV": {"r²SCAN+rVV10": 4.32, "HSE06-D3(BJ)": 5.16}, "dipole_e_Å": -0.15, "other_bonds_since_the_reactants": "O109–Al112 formed, and O74–Al83 parted"}, {"state": "the surface after the step", "is": "a minimum", "lengths_Å": {"Al112–O85": 1.84}, "bonded_neighbours_Å": {"O85": "Al83 1.80, Al112 1.84, Al73 1.87", "Al112": "O109 1.81, O85 1.84, C117 1.96, C113 1.96"}, "bader_charges_e": {"O85": -1.73, "Al112": 2.47}, "gap_eV": {"r²SCAN+rVV10": 4.36, "HSE06-D3(BJ)": 5.2}, "band_edges_from_the_vacuum_eV": {"r²SCAN+rVV10": {"highest_filled": -6.34, "lowest_empty": -1.98}, "HSE06-D3(BJ)": {"highest_filled": -6.95, "lowest_empty": -1.76}}, "dipole_e_Å": -0.12, "other_bonds_since_the_reactants": "O109–Al112 formed, and O74–Al83 parted"}, {"state": "the leaving gas", "is": "a molecule of CH₄", "lengths_Å": {"H111–C121": 1.09}, "bonded_neighbours_Å": {"H111": "C121 1.09", "C121": "H123 1.09, H124 1.09, H111 1.09, H122 1.09"}, "bader_charges_e": {"H111": 0.0, "C121": 0.02}, "homo_lumo_gap_eV": {"r²SCAN+rVV10": 9.73, "HSE06-D3(BJ)": 10.18}}], "vibrations_at_its_top": {"method": "r²SCAN+rVV10, harmonic, with imaginary wavenumbers written as negative", "moving_atoms": "C3H11AlO2", "zero_point_energy_less_the_reactants_eV": -0.01, "wavenumbers_per_cm": [3859, 3101, 3080, 3078, 3071, 3048, 3043, 3000, 2964, 2963, 1616, 1476, 1469, 1455, 1452, 1447, 1445, 1279, 1223, 1214, 1202, 943, 800, 738, 716, 703, 675, 644, 625, 601, 597, 578, 555, 464, 410, 324, 304, 285, 252, 232, 216, 196, 173, 158, 123, 115, 109, 73, 56, 36, -1021]}, "positions_Å": {"the saddle": "Al73 2.84 8.33 14.93; Al83 4.99 10.81 14.25; O85 3.63 9.97 15.07; O109 3.14 8.21 16.80; H111 3.64 10.41 16.26; Al112 2.87 9.49 18.06; C113 3.73 8.93 19.73; H114 3.61 9.67 20.52; H115 4.80 8.76 19.60; H116 3.30 8.00 20.11; C117 0.95 9.92 17.98; H118 0.37 9.02 18.20; H119 0.64 10.32 17.01; H120 0.65 10.68 18.71; C121 3.97 11.16 17.40; H122 3.55 11.50 18.35; H123 5.04 10.98 17.57; H124 3.87 12.06 16.78", "the surface after the step": "Al73 2.82 8.32 14.91; Al83 5.05 10.82 14.24; O85 3.73 9.94 15.09; O109 3.03 8.44 16.80; Al112 3.50 10.19 16.90; C113 5.12 10.53 17.95; H114 5.30 11.60 18.09; H115 6.02 10.06 17.57; H116 4.96 10.14 18.97; C117 1.95 11.34 17.20; H118 1.67 11.39 18.26; H119 1.06 11.02 16.65; H120 2.17 12.37 16.88"}, "notes_on_the_results": {"doubts": ["Another proposed path, which might be lower, came to nothing in DFT. The path has a hump, at which no saddle was found."]}}, {"sort": "scission of its Al–Me bond", "equation": "AlMe₃ → AlMe₂* + Me*", "reacting_bonds": {"where_the_path's_search_began": "with the molecule's Al brought to an O atom bonded to three Al, and its C to an Al atom bonded to five O, across the bond between those", "bonds_to_form": ["Al112–O90", "C117–Al89"], "bonds_to_break": ["Al112–C117"], "bonds_free_to_break_or_stay": ["O90–Al89"]}, "outcome": "One saddle was found on the path. At the path's start a proton had already moved. Driven back in DFT, that crossed a saddle at about -1.60 eV in r²SCAN+rVV10, which isn't clearly above the rest of the path. The product has a lower form, which a learned potential found and DFT relaxed, and the way to it wasn't calculated. The reaction energy is that form's.", "doubts": ["Some of these results are doubtful; see the notes after them."], "values": [{"quantity": "barrier, from the bound molecule to the highest saddle", "eV": {"r²SCAN+rVV10": 0.6, "HSE06-D3(BJ)": 0.61, "optB88-vdW": 0.6, "rev-vdW-DF2": 0.57, "ωB97M-V": 0.61}, "agreement": "The slab's 5 methods with dispersion span 0.04 eV, or 7% of r²SCAN+rVV10's value."}, {"quantity": "energy of the highest saddle, from the reactants apart", "eV": {"r²SCAN+rVV10": -1.3, "HSE06-D3(BJ)": -1.32, "optB88-vdW": -1.18, "rev-vdW-DF2": -1.04, "ωB97M-V": -1.28}, "agreement": "The slab's 5 methods with dispersion agree on the sign, and span 0.28 eV, or 22% of r²SCAN+rVV10's value."}, {"quantity": "reaction energy with all the products on the surface, from the reactants apart", "eV": {"r²SCAN+rVV10": -1.95, "HSE06-D3(BJ)": -1.95, "optB88-vdW": -1.9, "rev-vdW-DF2": -1.71, "ωB97M-V": -2.06}, "agreement": "The slab's 5 methods with dispersion agree on the sign, and span 0.35 eV, or 18% of r²SCAN+rVV10's value."}], "notes": ["In the potential, 2 of the 16 paths that were found reached the product with no saddle."], "states": [{"state": "the saddle", "is": "a saddle", "energy_eV": -1.3, "lengths_Å": {"Al112–O90": 3.02, "C117–Al89": 2.42, "Al112–C117": 2.07, "O90–Al89": 1.78}, "angles_deg": {"C117–Al112–O90": 71, "Al89–O90–Al112": 88, "Al112–C117–Al89": 100, "O90–Al89–C117": 93}, "imaginary_wavenumber_per_cm": 78, "bonded_neighbours_Å": {"Al89": "O90 1.78, O71 1.86, O81 1.89, O78 1.96, O56 2.14, C117 2.42", "O90": "Al75 1.77, Al89 1.78, Al54 1.83", "Al112": "O106 1.94, C113 1.97, C121 1.98, C117 2.07", "C117": "H120 1.09, H119 1.10, H118 1.11, Al112 2.07, Al89 2.42"}, "bader_charges_e": {"Al89": 2.6, "O90": -1.72, "Al112": 2.42, "C117": -0.74, "sum over the atoms from the gas": 0.03}, "gap_eV": {"r²SCAN+rVV10": 3.85, "HSE06-D3(BJ)": 4.69}, "dipole_e_Å": -0.44, "other_bonds_since_the_reactants": "O69–H108 and O106–Al112 formed, and O79–H108 parted"}, {"state": "the settled product", "bonded_neighbours_Å": {"Al89": "O71 1.90, O81 1.91, O90 1.97, O78 1.98, C117 1.97", "O90": "Al75 1.88, Al112 1.93, Al89 1.97, Al54 2.12", "Al112": "O106 1.89, O90 1.93, C121 1.96, C113 1.97", "C117": "H120 1.09, H119 1.09, H118 1.10, Al89 1.97"}, "bader_charges_e": {"Al89": 2.54, "O90": -1.74, "Al112": 2.45, "C117": -0.67}, "gap_eV": {"r²SCAN+rVV10": 3.71, "HSE06-D3(BJ)": 4.54}, "dipole_e_Å": -0.36}], "notes_on_the_results": {"doubts": ["By the path's start, O79–H108 parted too. The energies include that."]}}], "rates": {"about": "Rates are by transition-state theory, from each named method's energies on r²SCAN+rVV10's structures, with a value for each temperature. The spread is the range of the methods' logarithms. rev-vdW-DF2 and optB88-vdW are close kin, so their agreement shows little. Gases are ideal, with their translation, rigid rotation, symmetry number and spin. Calculated vibrations are r²SCAN+rVV10's harmonic ones, of the whole molecule and of the surface's light atoms that it engages. A small imaginary one counts as real, and any under 50 cm⁻¹ is raised to that. Estimated vibrations come from a rule of ours, which turns a gas's rigid motions into soft vibrations and is fitted to calculated ones, so their prefactors are only typical ones. On 919 calculated states, most of them outside that fit, it misses the free energy's thermal part by 12% on average (about 13-fold in a rate at 280 °C), and by far more with bulky ligands, so it's shifted to match a like calculated state where there is one. Every site is taken to cover 0.2 nm², to match the calculated one, to ignore its neighbours and to trap each molecule that strikes it while it's empty. Desorption follows from that by detailed balance. “At once” marks a constant over kT/h, about 10¹³ s⁻¹, where this theory fails and no spread is given. A reaction's rate is how fast an unreacted site is converted for good, if that were its only reaction. A product can fall back until its by-product leaves, or until a further step uses it up, which is assumed to take a second. Only the time that a site spends unreacted is counted, so a rate can exceed that step's. The rate includes the wait for a molecule, so it can't exceed the collisions, and methods that all reach that limit may still differ on the barrier. Tunnelling, other conformers and a weakly bound molecule's free gliding are left out, so the spread isn't the whole error. These are single steps on an ideal face, and not rates of growth.", "celsius": [150, 250, 350, 450], "gas_pressure_Pa": 10, "log10_collisions_with_a_site_per_second": [4.5, 4.4, 4.4, 4.4], "the_whole_molecule": {"vibrations": "calculated", "entropy_of_adsorption_J_per_mol_K_at_250_C_and_1_bar": -200, "desorption": {"log10_prefactor_per_second_at_250_C": 18.7, "arrhenius_activation_energy_eV_at_250_C": {"r²SCAN+rVV10": 1.76, "rev-vdW-DF2": 1.47, "optB88-vdW": 1.64, "HSE06-D3(BJ)": 1.79, "ωB97M-V": 1.75}, "log10_rate_constant_per_second": {"r²SCAN+rVV10": [-2.3, 1.7, 4.4, 6.4], "rev-vdW-DF2": [1.2, 4.5, 6.8, 8.4], "optB88-vdW": [-0.9, 2.9, 5.4, 7.2], "HSE06-D3(BJ)": [-2.7, 1.4, 4.2, 6.1], "ωB97M-V": [-2.2, 1.8, 4.5, 6.4], "spread": [3.9, 3.1, 2.6, 2.3]}}, "log10_share_of_sites_taken_if_it_did_not_react": {"r²SCAN+rVV10": [0.0, 0.0, -0.3, -2.0], "rev-vdW-DF2": [0.0, -0.4, -2.4, -4.0], "optB88-vdW": [0.0, 0.0, -1.0, -2.8], "HSE06-D3(BJ)": [0.0, 0.0, -0.2, -1.8], "ωB97M-V": [0.0, 0.0, -0.4, -2.1], "spread": [0.0, 0.4, 2.2, 2.2]}}, "reactions": [{"equation": "O–H* + AlMe₃ → O–AlMe₂* + CH₄", "vibrations": "calculated", "over_its_transition_state_from_the_bound_molecule": {"log10_prefactor_per_second_at_250_C": 12.8, "arrhenius_activation_energy_eV_at_250_C": {"r²SCAN+rVV10": 0.25, "rev-vdW-DF2": 0.17, "optB88-vdW": 0.19, "HSE06-D3(BJ)": 0.37, "ωB97M-V": 0.44}, "log10_rate_constant_per_second": {"r²SCAN+rVV10": [9.8, 10.4, 10.8, 11.0], "rev-vdW-DF2": [10.7, 11.1, 11.4, 11.6], "optB88-vdW": [10.6, 11.0, 11.3, 11.5], "HSE06-D3(BJ)": [8.4, 9.3, 9.8, 10.2], "ωB97M-V": [7.5, 8.5, 9.2, 9.7], "spread": [3.2, 2.6, 2.2, 1.9]}}, "log10_reverse_rate_constant_per_second": {"r²SCAN+rVV10": [-11.6, -7.2, -4.2, -2.1], "rev-vdW-DF2": [-10.7, -6.5, -3.6, -1.5], "optB88-vdW": [-12.2, -7.7, -4.6, -2.4], "HSE06-D3(BJ)": [-12.5, -7.9, -4.8, -2.6], "ωB97M-V": [-13.8, -9.0, -5.7, -3.4], "spread": [3.1, 2.5, 2.1, 1.9]}, "desorption_of_its_by_product": {"log10_prefactor_per_second_at_250_C": 13.1, "arrhenius_activation_energy_eV_at_250_C": {"r²SCAN+rVV10": 0.09, "rev-vdW-DF2": 0.08, "optB88-vdW": 0.16, "HSE06-D3(BJ)": 0.12, "ωB97M-V": 0.11}, "log10_rate_constant_per_second": {"r²SCAN+rVV10": [12.0, 12.2, 12.3, 12.4], "rev-vdW-DF2": [12.1, 12.3, 12.4, 12.5], "optB88-vdW": [11.2, 11.6, 11.8, 11.9], "HSE06-D3(BJ)": [11.6, 11.9, 12.1, 12.2], "ωB97M-V": [11.7, 12.0, 12.2, 12.3], "spread": [0.9, 0.7, 0.6, 0.6]}}, "log10_chance_that_a_colliding_molecule_reacts_before_it_leaves": {"r²SCAN+rVV10": [0.0, 0.0, 0.0, 0.0], "rev-vdW-DF2": [0.0, 0.0, 0.0, 0.0], "optB88-vdW": [0.0, 0.0, 0.0, 0.0], "HSE06-D3(BJ)": [0.0, 0.0, 0.0, 0.0], "ωB97M-V": [0.0, 0.0, 0.0, 0.0], "spread": [0.0, 0.0, 0.0, 0.0]}, "log10_rate_per_site_per_second_if_it_were_the_only_reaction": {"r²SCAN+rVV10": [4.5, 4.4, 4.4, 4.4], "rev-vdW-DF2": [4.5, 4.4, 4.4, 4.4], "optB88-vdW": [4.5, 4.4, 4.4, 4.4], "HSE06-D3(BJ)": [4.5, 4.4, 4.4, 4.4], "ωB97M-V": [4.5, 4.4, 4.4, 4.4], "spread": [0.0, 0.0, 0.0, 0.0]}}, {"equation": "AlMe₃ → AlMe₂* + Me*", "note": "By r²SCAN+rVV10 at 150 °C its product mostly falls back, so its rate rests on the assumed further step, and would be higher if that is quicker.", "vibrations": "calculated and estimated", "over_its_transition_state_from_the_bound_molecule": {"log10_prefactor_per_second_at_250_C": 11.9, "log10_rate_constant_per_second": {"r²SCAN+rVV10": [4.9, 6.3, 7.2, 7.8], "rev-vdW-DF2": [5.3, 6.6, 7.4, 8.0], "optB88-vdW": [4.9, 6.2, 7.2, 7.8], "HSE06-D3(BJ)": [4.8, 6.2, 7.1, 7.8], "ωB97M-V": [4.8, 6.2, 7.1, 7.8], "spread": [0.5, 0.4, 0.3, 0.2]}}, "log10_rate_per_site_per_second_if_it_were_the_only_reaction": {"r²SCAN+rVV10": [0.2, -0.1, -0.6, -2.4], "rev-vdW-DF2": [0.7, 0.0, -2.3, -4.1], "optB88-vdW": [1.0, 0.5, -0.8, -2.8], "HSE06-D3(BJ)": [-0.3, -0.5, -0.8, -2.5], "ωB97M-V": [1.5, 1.0, 0.3, -1.7], "spread": [1.8, 1.5, 2.6, 2.4]}}]}, "notes_on_the_results": {"doubts": ["One of the face's protons moved to, or well towards, another atom under the bound molecule. The binding includes that, and no barrier to it was searched for."]}, "run_times": ["placing of the adsorbate's starts, by geometry alone: 4 s on 4 vCPUs (AMD EPYC).", "relaxations with a learned potential, and not DFT, 2 runs (124 atoms): 3 to 46 s each on one shared H100.", "anneals by molecular dynamics, and relaxations with a learned potential, and not DFT, 3 runs (119 to 124 atoms): 36 to 57 s each on one shared H100.", "search for poses with the learned potential PET-MAD-S 1.6.0 and D3 (124 atoms): 1,555 s on 16 vCPUs (AMD EPYC).", "r²SCAN+rVV10 relaxation, with the learned potential PET-MAD choosing the steps, 15 runs (111 to 124 atoms): 34 to 140 s each on 16 vCPUs (AMD EPYC).", "r²SCAN+rVV10 single point, with a search for lower electronic states, 16 runs (111 to 124 atoms): 36 to 54 s each on 16 vCPUs (AMD EPYC).", "r²SCAN+rVV10 relaxation of a molecule in the DFT code, with the learned potential PET-MAD choosing the steps, 2 runs (5 to 13 atoms): 15 to 16 s each on 8 vCPUs (AMD EPYC).", "r²SCAN+rVV10 single point of a molecule in the DFT code, with a search for lower electronic states, 2 runs (5 to 13 atoms): 17 to 25 s each on 8 vCPUs (AMD EPYC).", "search for the step's paths with the learned potential PET-MAD and D3(BJ), 2 runs (124 atoms): 3,951 to 4,106 s each on 16 vCPUs (Intel Xeon).", "first guesses at the step's saddles with the learned potential PET-MAD and D3(BJ), 2 runs (124 atoms): 671 to 689 s each on 16 vCPUs (AMD EPYC).", "searches for saddles and their ends with a learned potential, and not DFT, 6 runs (124 atoms): 31 to 196 s each on one shared H100.", "turning groups about their bonds, with no energies, 2 runs: 2 to 3 s each on 4 vCPUs (Intel Xeon).", "checks of the proposed structures with the learned potential PET-MAD and D3(BJ), 2 runs (124 atoms): 172 to 302 s each on 8 vCPUs (AMD EPYC, Intel Xeon).", "r²SCAN+rVV10 search for saddles and their ends in the DFT code, with the learned potential PET-MAD choosing the steps, 3 runs (124 atoms): 971 to 1,582 s each on 16 vCPUs (AMD EPYC, Intel Xeon).", "rev-vdW-DF2 single point, with a search for lower electronic states, 3 runs (111 to 124 atoms): 29 to 30 s each on 16 vCPUs (AMD EPYC).", "optB88-vdW single point, with a search for lower electronic states, 3 runs (111 to 124 atoms): 32 to 49 s each on 16 vCPUs (AMD EPYC, Intel Xeon).", "HSE06-D3(BJ) single point, with a search for lower electronic states, 3 runs (111 to 124 atoms): 13 to 18 s each on one H200.", "ωB97M-V single point, with a search for lower electronic states, 3 runs (111 to 124 atoms): 21 to 27 s each on one H200.", "rev-vdW-DF2 single point of a molecule in the DFT code, with a search for lower electronic states, 2 runs (5 to 13 atoms): 10 to 20 s each on 8 vCPUs (AMD EPYC).", "optB88-vdW single point of a molecule in the DFT code, with a search for lower electronic states, 2 runs (5 to 13 atoms): 10 to 19 s each on 8 vCPUs (AMD EPYC).", "HSE06-D3(BJ) single point of a molecule in the DFT code, with a search for lower electronic states, 2 runs (5 to 13 atoms): 10 to 24 s each on 8 vCPUs (AMD EPYC).", "ωB97M-V single point of a molecule in the DFT code, with a search for lower electronic states, 2 runs (5 to 13 atoms): 27 to 57 s each on 8 vCPUs (AMD EPYC).", "rev-vdW-DF2 single points on 3 structures in the DFT code, with a search for lower electronic states (124 atoms): 98 s on 16 vCPUs (AMD EPYC).", "optB88-vdW single points on 3 structures in the DFT code, with a search for lower electronic states (124 atoms): 94 s on 16 vCPUs (AMD EPYC).", "HSE06-D3(BJ) single points on 3 structures in the DFT code, with a search for lower electronic states (124 atoms): 43 s on one H200.", "ωB97M-V single points on 3 structures in the DFT code, with a search for lower electronic states (124 atoms): 74 s on one H200.", "rev-vdW-DF2 single points on 4 structures in the DFT code, with a search for lower electronic states (124 atoms): 181 s on 16 vCPUs (AMD EPYC).", "optB88-vdW single points on 4 structures in the DFT code, with a search for lower electronic states (124 atoms): 119 s on 16 vCPUs (AMD EPYC).", "HSE06-D3(BJ) single points on 4 structures in the DFT code, with a search for lower electronic states (124 atoms): 74 s on one H200.", "ωB97M-V single points on 4 structures in the DFT code, with a search for lower electronic states (124 atoms): 91 s on one H200.", "r²SCAN+rVV10 force constants by finite differences in the DFT code, 12 runs (111 to 124 atoms): 236 to 505 s each on 16 vCPUs (AMD EPYC, Intel Xeon).", "r²SCAN+rVV10 force constants by finite differences in the DFT code, 2 runs (5 to 13 atoms): 79 to 360 s each on 8 vCPUs (AMD EPYC)."]}